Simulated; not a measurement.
{"formula": "NdVO4", "space_group": "I4_1/amd", "property": "the optical frequencies, with the atoms that move in each", "method": {"name": "lattice dynamics at Γ, starting from the crystal as relaxed in r²SCANh", "program": "our DFT code", "run_in": "r²SCANh", "as_run": ["Our DFT code calculated the vibrations at Γ by perturbation theory in r²SCANh, for the relaxed crystal."], "in_general": "The harmonic frequencies at the zone centre of the primitive cell are calculated in the ground state's own method and magnetic order, for a metal or an insulator. They leave out the longitudinal shift, anharmonicity and the rest of the zone, so they can't show that a crystal is stable. Against 15 or more crystals' measurements, r²SCAN's and HSE06's highest frequency was typically 2 or 3% off, more if soft. Our DFT code gives the force constants, or VASP the forces on displaced atoms, from which our own scripts take them. The scripts impose the crystal's symmetry and the acoustic sum rule, and find the modes.", "caveats": ["Our PAW files hold the 4f electrons of Nd in the core, as those of a trivalent ion, so its 4f moments and levels are left out unless a method treats that shell by name."]}, "notes": ["Our DFT code calculated the vibrations at Γ by perturbation theory in r²SCANh, for the relaxed crystal."], "structure": {"origin_choice": 2, "cell": {"a": 7.344, "c": 6.425}, "sites": [["Nd", "4a", 0, 0.75, 0.125], ["V", "4b", 0, 0.25, 0.375], ["O", "16h", 0, 0.0711, 0.2067]], "relaxed_in": "r²SCANh", "starting_structure": "a measured one from the Crystallography Open Database"}, "values": {"lowest_optical_vibration_at_Γ_in_cm⁻¹": 88, "highest_vibration_at_Γ_without_the_longitudinal_shift_in_cm⁻¹": 918}, "notes_on_the_results": {"notes": ["Optical vibrations at Γ in cm⁻¹, each with the element that has the largest share of its kinetic energy: 88 (100% O), 118 (×2, 56% Nd), 131 (86% Nd), 159 (×2, 56% O), 166 (100% O), 171 (×2, 38% O), 229 (45% O), 247 (×2, 65% O), 249 (51% O), 272 (×2, 92% O), 273 (100% O), 313 (×2, 79% O), 344 (100% O), 388 (×2, 89% O), 395 (100% O), 457 (69% O), 463 (100% O), 487 (78% O), 797 (×2, 67% O), 822 (61% O), 827 (66% O), 837 (×2, 68% O), 905 (100% O), 918 (100% O). In a polar crystal these are the transverse frequencies.", "Each element's frequency in cm⁻¹, if one of its atoms moved in every primitive cell, all in step, with the other atoms held, as a root mean square over sites and directions: Nd 149, V 523 and O 500. The root mean square of all the frequencies at Γ, with the three acoustic ones as zero, is 465 cm⁻¹."]}, "run_times": {"this_calculation": ["Our DFT code, r²SCANh DFPT Γ-point phonons with their ground state (12 atoms, 45 k-points): 18 min on 16 vCPUs (Intel Xeon)."]}}